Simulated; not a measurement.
{"formula": "Ba4Y3F17", "space_group": "P1", "property": "band gap", "method": {"name": "HSE06, without phonons or spin–orbit coupling, but for the values that name the coupling", "program": "dft"}, "structure": {"cell": {"a": 9.262, "b": 9.298, "c": 9.364, "alpha": 72.77, "beta": 72.89, "gamma": 73.03}, "sites": [["Ba", "1a", 0, 0, 0], ["Ba", "1a", 0.0436, 0.6224, 0.789], ["Ba", "1a", 0.1986, 0.946, 0.3699], ["Ba", "1a", 0.2551, 0.5731, 0.1712], ["Ba", "1a", 0.3695, 0.2018, 0.939], ["Ba", "1a", 0.4236, 0.8373, 0.7432], ["Ba", "1a", 0.5767, 0.1554, 0.326], ["Ba", "1a", 0.6225, 0.779, 0.1058], ["Y", "1a", 0.1273, 0.2757, 0.5906], ["Y", "1a", 0.4718, 0.4955, 0.5247], ["Y", "1a", 0.705, 0.4159, 0.8915], ["Y", "1a", 0.7896, 0.0673, 0.6622], ["Y", "1a", 0.8437, 0.7265, 0.4475], ["Y", "1a", 0.9232, 0.3529, 0.2218], ["F", "1a", 0.039, 0.0512, 0.6573], ["F", "1a", 0.0485, 0.8048, 0.2736], ["F", "1a", 0.0491, 0.5386, 0.5106], ["F", "1a", 0.0967, 0.1518, 0.1366], ["F", "1a", 0.1168, 0.2898, 0.3486], ["F", "1a", 0.1276, 0.4352, 0.0421], ["F", "1a", 0.1735, 0.7457, 0.9197], ["F", "1a", 0.2275, 0.1089, 0.7898], ["F", "1a", 0.2672, 0.3992, 0.6938], ["F", "1a", 0.2998, 0.7039, 0.603], ["F", "1a", 0.3184, 0.8872, 0.0508], ["F", "1a", 0.3258, 0.0735, 0.5096], ["F", "1a", 0.3481, 0.3783, 0.4202], ["F", "1a", 0.3964, 0.6702, 0.3207], ["F", "1a", 0.451, 0.0286, 0.1944], ["F", "1a", 0.4951, 0.3423, 0.0712], ["F", "1a", 0.5226, 0.4668, 0.7549], ["F", "1a", 0.5317, 0.6217, 0.9676], ["F", "1a", 0.574, 0.2377, 0.6006], ["F", "1a", 0.5813, 0.9778, 0.8302], ["F", "1a", 0.6162, 0.6732, 0.4708], ["F", "1a", 0.6628, 0.4302, 0.322], ["F", "1a", 0.6738, 0.9295, 0.5449], ["F", "1a", 0.723, 0.1769, 0.8693], ["F", "1a", 0.7639, 0.8993, 0.2404], ["F", "1a", 0.7685, 0.621, 0.7062], ["F", "1a", 0.8013, 0.2491, 0.1015], ["F", "1a", 0.8202, 0.5263, 0.0184], ["F", "1a", 0.862, 0.3116, 0.5866], ["F", "1a", 0.8573, 0.8729, 0.8736], ["F", "1a", 0.8661, 0.138, 0.3981], ["F", "1a", 0.9058, 0.5812, 0.2691], ["F", "1a", 0.9493, 0.8458, 0.5659], ["F", "1a", 0.9679, 0.3373, 0.8117]], "relaxed_in": "r²SCAN", "starting_structure": "a calculated one from the Materials Project"}, "values": {"band_gap_eV": 8.97, "gap_type": "direct", "valence_top_at": "Γ", "conduction_bottom_at": "Γ", "least_direct_gap_eV": 8.97, "band_gap_with_spin_orbit_eV": 8.96}, "ground_state": {"method": "r²SCAN", "program": "dft", "energy_above_hull_meV_per_atom": 0, "band_gap_eV": 7.55, "magnetic_order": "none"}, "notes_on_the_results": {"notes": ["The gap with spin–orbit coupling is HSE06's, less the 0.01 eV that the coupling takes from the gap in r²SCAN on this structure."], "on_the_method": {"known_error": "In our tests on 19 halides to which it gave over 6 eV, HSE06 was 2 eV narrower than the measured gap on average."}}, "run_times": {"this_property": ["HSE06 single point with band energies (48 atoms, 8 k-points, bands at 4 k-points): 46 s on 32 vCPUs (AMD EPYC).", "r²SCAN+SOC single point with band energies (48 atoms, 12 k-points, with a search for the band edges over many further k-points): 13 min on 16 vCPUs (Intel Xeon).", "Together these used 3.9 vCPU-hours.", "Of these, the runs added for a study of the band edges with spin–orbit coupling (methods run: r²SCAN+SOC) used 3.5 vCPU-hours.", "A calculation may also rest on runs that weren't added for it."]}}